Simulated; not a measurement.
{"formula": "Sr2CaCu2", "space_group": "P4/mbm", "property": "relaxed structure and formation energy", "method": {"name": "r²SCAN", "program": "dft", "known_error": "On alloys and other crystals with few anions or none in our tests, it missed measured formation enthalpies by 0.05 eV per atom and volumes by 1.5% on average. Its competing phases and elements may have used any of our builds. Put on one zero, their energies agreed within 0.13 meV per atom in nine of ten, but about one magnetic run in fifty ended in another state."}, "notes": ["A learned potential took the relaxation's first steps, and DFT finished it. No distortion of lower symmetry was looked for, except any that an order of spins or orbitals brings, so the crystal may be unstable against one.", "The hull is built from a list of measured and predicted phases of these elements, in the same method. Most of those were relaxed by a learned potential and then loosely by DFT, which in a few left the potential's cell as it was.", "In our tests the cohesive energies of 22 transition metals missed by 0.4 eV per atom on average, and a compound carries its elements' errors in proportion.", "The states at the Fermi level are averaged over about 0.1 eV.", "The formation energy is relative to fcc Sr (ferromagnetic in r²SCAN, unlike the real metal; the moments lower that metal by about 8 meV per Sr atom), fcc Ca and fcc Cu.", "Our list of phases has no other structure of this formula, so none was compared."], "structure": {"cell": {"a": 8.122, "c": 4.557}, "sites": [["Sr", "4g", 0.1714, 0.6714, 0], ["Ca", "2b", 0, 0, 0.5], ["Cu", "4h", 0.3925, 0.8925, 0.5]], "relaxed_in": "r²SCAN", "before_relaxation": {"source": "a calculated one from the Alexandria database", "space_group": "P4/mbm", "cell": {"a": 8.127, "c": 4.562}, "sites": [["Sr", "4g", 0.1717, 0.6717, 0], ["Ca", "2b", 0, 0, 0.5], ["Cu", "4h", 0.3886, 0.8886, 0.5]]}}, "values": {"formation_energy_eV_per_atom": -0.002, "energy_above_hull_meV_per_atom": 71, "cohesive_energy_eV_per_atom": 2.69, "band_gap_eV": 0.0, "states_at_fermi_level_per_eV_per_atom": 0.62, "unenhanced_sommerfeld_coefficient_mJ_per_K2_per_mol_of_atoms": 1.46, "density_g_per_cm3": 3.78, "volume_Å3_per_atom": 30.07, "magnetic_order": "none", "dimensions_of_bonding": 3, "is_polar": false, "nearest_neighbours_Å": {"Cu–Cu": 2.47, "Sr–Cu": 3.26, "Ca–Cu": 3.31}, "neighbours": {"Sr": "6 Cu (4 at 3.26 and 2 at 3.41 Å) and 4 Ca at 3.78 Å", "Ca": "4 Cu at 3.31 Å and 8 Sr at 3.78 Å [distorted cuboctahedron]", "Cu": "1 Cu at 2.47 Å, 6 Sr (4 at 3.26 and 2 at 3.41 Å) and 2 Ca at 3.31 Å"}, "shortest_distances_of_other_pairs_Å": {"Sr–Sr": 3.94}, "energy_above_that_mixture_meV_per_atom": 71}, "notes_on_the_results": {"notes": ["No lower state came from starting with parallel spins."]}, "run_times": {"relaxation_and_ground_state": ["The learned potential PET-MAD, first guess at the structure, which DFT may not use (10 atoms): 9 s on 4 vCPUs (AMD EPYC).", "r²SCAN single point, 5 runs (10 atoms): from 12 s (108 k-points, light settings) to 21 s (300 k-points) on 4 vCPUs (AMD EPYC), summing to 84 s.", "r²SCAN relaxation (10 atoms, 128 k-points, 4 steps): 13 s on 16 vCPUs (Intel Xeon).", "r²SCAN single point with band energies (10 atoms, 160 k-points, bands at 84 k-points): 26 s on 16 vCPUs (Intel Xeon).", "Together these used 17 vCPU-minutes."]}}